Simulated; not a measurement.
{"formula": "BaGa2Se4", "space_group": "I422", "property": "electric field gradients and quadrupole couplings", "method": {"name": "r²SCAN+rVV10", "program": "dft", "known_error": "In our tests on 74 crystals, 83 quadrupole couplings of various elements lay typically 10% from the measured ones, and within 25% four times in five, though small ones can be far off."}, "notes": ["The gradients are for atoms at rest. Vzz is the tensor's principal value of largest size. A coupling is the size of eQVzz/h, for the isotope's tabulated quadrupole moment Q (Stone, IAEA, INDC(NDS)-0833, 2021).", "The remaining notes are on the crystal's structure and ground state.", "The gap in r²SCAN+rVV10 is typically 20 to 30% too narrow, by our tests."], "values": {"sites": {"Ba": {"Vzz_1e21_V_per_m2": 3.96, "asymmetry": 0.0, "isotope": "137Ba", "quadrupole_coupling_size_MHz": 22.6, "highest_NQR_line_MHz": 11.3}, "Ga": {"Vzz_1e21_V_per_m2": -1.26, "asymmetry": 0.76, "Vzz_axis": "along c", "isotope": "69Ga", "quadrupole_coupling_size_MHz": 5.22, "highest_NQR_line_MHz": 2.85}, "Se": {"Vzz_1e21_V_per_m2": -22.3, "asymmetry": 0.37}}}, "structure": {"cell": {"a": 7.995, "c": 6.242}, "sites": [["Ba", "2a", 0, 0, 0], ["Ga", "4c", 0, 0.5, 0], ["Se", "8j", 0.1636, 0.6636, 0.25]], "relaxed_in": "r²SCAN+rVV10", "starting_structure": "a calculated one from the Open Quantum Materials Database"}, "ground_state": {"method": "r²SCAN+rVV10", "program": "dft", "energy_above_hull_meV_per_atom": 8, "magnetic_order": "none"}, "notes_on_the_results": {"notes": ["By Löwdin's projections, Ga's p orbital along the axis of Vzz holds 0.55 electrons, and the two across it 0.59 each on average. These counts move charge from anions to cations, so they compare only between sites with like neighbours, and to about 0.03 electron. In our tests an imbalance of under 0.2 electron followed the gradient poorly.", "The remaining notes are on the crystal's structure and ground state.", "The crystal lies 8 meV per atom above another structure of this formula, one from the Materials Project in space group Cccm."]}, "run_times": {"this_property": ["r²SCAN+rVV10 single point with electric field gradients (7 atoms, 192 k-points): 16 s on 4 vCPUs (AMD EPYC).", "r²SCAN+rVV10 single point (7 atoms, 192 k-points): 25 s on 4 vCPUs (AMD EPYC).", "Together these used 2.7 vCPU-minutes."]}}